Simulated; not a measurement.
{"formula": "Na2BeTe2", "space_group": "Ibam", "property": "relaxed structure and formation energy", "method": {"name": "r²SCAN+rVV10", "program": "dft"}, "notes": ["A learned potential took the relaxation's first steps, and DFT finished it. No distortion of lower symmetry was looked for, except any that an order of spins or orbitals brings, so the crystal may be unstable against one.", "The values with spin–orbit coupling rest on a further run, with no atom moved. All the others leave it out.", "The hull is built from a list of measured and predicted phases of these elements, in the same method. Most of those were relaxed by a learned potential and then loosely by DFT, which in a few left the potential's cell as it was.", "The formation energy is relative to bcc Na, hcp Be and trigonal Te.", "Our list of phases has no other structure of this formula, so none was compared.", "The gap in r²SCAN+rVV10 is typically 20 to 30% too narrow, by our tests.", "With spin–orbit coupling a gap in r²SCAN+rVV10 is usually too narrow, so it needn't be nearer the real one than the gap without."], "values": {"formation_energy_eV_per_atom": -0.833, "energy_above_hull_meV_per_atom": 14, "cohesive_energy_eV_per_atom": 3.07, "band_gap_eV": 2.62, "gap_is_direct": false, "least_direct_gap_eV": 2.91, "density_g_per_cm3": 3.96, "volume_Å3_per_atom": 26.02, "magnetic_order": "none", "formation_energy_with_spin_orbit_eV_per_atom": -0.825, "band_gap_with_spin_orbit_eV": 2.38, "least_direct_gap_with_spin_orbit_eV": 2.66, "dimensions_of_bonding": 3, "is_polar": false, "nearest_neighbours_Å": {"Be–Te": 2.49, "Na–Te": 3.14}, "neighbours": {"Na": "6 Te at 3.14 to 3.43 Å and 2 Be at 3.14 Å [NaTe₆ octahedron, angles 71 to 103°]", "Be": "4 Te at 2.49 Å [BeTe₄ tetrahedron, angles 101 to 116°]", "Te": "2 Be at 2.49 Å (79° apart) and 6 Na at 3.14 to 3.43 Å"}, "shortest_distances_of_other_pairs_Å": {"Be–Be": 3.16, "Na–Na": 3.95}, "lowest_mixture_of_other_formulas": [{"formula": "Na2Te", "space_group": "Fm-3m", "share_of_atoms": 0.6, "formation_energy_eV_per_atom": -1.104, "structure_is_from": "the Materials Project"}, {"formula": "BeTe", "space_group": "F-43m", "share_of_atoms": 0.4, "formation_energy_eV_per_atom": -0.461, "structure_is_from": "the Materials Project"}], "energy_above_that_mixture_meV_per_atom": 14}, "structure": {"cell": {"a": 6.564, "b": 12.555, "c": 6.313}, "sites": [["Na", "8j", 0.1814, 0.3617, 0], ["Be", "4a", 0, 0, 0.25], ["Te", "8j", 0.2014, 0.1118, 0]], "relaxed_in": "r²SCAN+rVV10", "before_relaxation": {"source": "a calculated one, made by putting other elements into a structure from the Materials Project or the Crystallography Open Database and relaxing it with the learned potential PET-OMat", "space_group": "Ibam", "cell": {"a": 6.635, "b": 12.688, "c": 6.421}, "sites": [["Na", "8j", 0.1807, 0.362, 0], ["Be", "4a", 0, 0, 0.25], ["Te", "8j", 0.1978, 0.1106, 0]]}}, "notes_on_the_results": {"notes": ["Through its 6 Te, Na shares faces with 2 Be, edges with 12 Na, and corners with 6 Na (Na–Te–Na 150 to 169°) and 6 Be. Through its 4 Te, Be shares faces with 4 Na, edges with 2 Be, and corners with 12 Na.", "No moments survive from a start with parallel spins.", "The band gap is indirect, from Γ to a point near k = (0, 1, 0.2). The least direct gap lies at Γ. Here k is in the reciprocal axes of the conventional cell."], "on_the_method": {"known_error": "On compounds with a large volume per atom in our tests, it missed measured formation enthalpies by 0.06 eV per atom and volumes by 1.7% on average. Its competing phases and elements may have used any of our builds. Put on one zero, their energies agreed within 0.13 meV per atom in nine of ten, but about one magnetic run in fifty ended in another state."}}, "run_times": {"relaxation_and_ground_state": ["The learned potential PET-MAD, first guess at the structure, which DFT may not use (10 atoms): 12 s on 4 vCPUs (AMD EPYC).", "r²SCAN+rVV10 single point, 3 runs (10 atoms): from 5 s (32 k-points) to 9 s (147 k-points) on 4 vCPUs (AMD EPYC), summing to 21 s.", "r²SCAN+rVV10 relaxation (10 atoms, 32 k-points, 5 steps): 10 s on 4 vCPUs (AMD EPYC).", "r²SCAN+rVV10 single point with band energies (10 atoms, 32 k-points, bands at 61 k-points): 6 s on 16 vCPUs (Intel Xeon).", "r²SCAN+rVV10 single point with band energies, 2 runs (10 atoms, 32 k-points): 7 s (bands at 15 k-points) and 11 s (bands at 33 k-points) on 4 vCPUs (AMD EPYC).", "r²SCAN+rVV10+SOC single point with band energies, 2 runs (10 atoms, 32 k-points): 4 s (bands at 11 k-points) and 14 s (with a search for the band edges over many further k-points) on 16 vCPUs (AMD EPYC).", "Together these used 10 vCPU-minutes."]}}